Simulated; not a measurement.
{"formula": "KCu7S4", "space_group": "P1", "property": "band gap", "method": {"name": "HSE06, without phonons or spin–orbit coupling, but for the values that name the coupling", "program": "dft", "known_error": "In our tests on 80 compounds of Cu or Ag, HSE06 missed the measured gap by 0.35 eV on average, and was usually too narrow."}, "structure": {"cell": {"a": 3.857, "b": 7.337, "c": 7.327, "alpha": 85.09, "beta": 75.29, "gamma": 76.65}, "sites": [["K", "1a", 0, 0, 0], ["Cu", "1a", 0.3147, 0.4423, 0.0702], ["Cu", "1a", 0.2604, 0.928, 0.4939], ["Cu", "1a", 0.4451, 0.5897, 0.6234], ["Cu", "1a", 0.7191, 0.3784, 0.3155], ["Cu", "1a", 0.8452, 0.5816, 0.8636], ["Cu", "1a", 1.0092, 0.6569, 0.3751], ["Cu", "1a", 0.9993, 0.3208, 0.6039], ["S", "1a", 0.2808, 0.1945, 0.319], ["S", "1a", 0.4023, 0.321, 0.7891], ["S", "1a", 0.5675, 0.6652, 0.172], ["S", "1a", 0.7419, 0.8253, 0.6443]], "relaxed_in": "r²SCAN", "starting_structure": "a calculated one from the Materials Project"}, "values": {"band_gap_eV": 1.46, "gap_type": "direct", "valence_top_at": "Γ", "conduction_bottom_at": "Γ", "least_direct_gap_eV": 1.46, "band_gap_with_spin_orbit_eV": 1.45}, "ground_state": {"method": "r²SCAN", "program": "dft", "energy_above_hull_meV_per_atom": 27, "band_gap_eV": 0.7, "magnetic_order": "none"}, "notes_on_the_results": {"notes": ["The gap with spin–orbit coupling is HSE06's, less the 0.01 eV that the coupling takes from the gap in r²SCAN on this structure."]}, "run_times": {"this_property": ["HSE06 single point with band energies (12 atoms, 84 k-points, bands at 3 k-points): 51 s on 16 vCPUs (AMD EPYC).", "r²SCAN+SOC single point with band energies (12 atoms, 84 k-points, with a search for the band edges over many further k-points): 80 s on 16 vCPUs (Intel Xeon).", "Together these used 35 vCPU-minutes.", "Of these, the runs added for a study of the band edges with spin–orbit coupling (methods run: r²SCAN+SOC) used 21 vCPU-minutes.", "A calculation may also rest on runs that weren't added for it."]}}